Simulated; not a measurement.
{"formula": "MgAg5Zn6", "space_group": "Immm", "property": "relaxed structure and formation energy", "method": {"name": "r²SCAN", "program": "dft", "known_error": "On alloys and other crystals with few anions or none in our tests, it missed measured formation enthalpies by 0.05 eV per atom and volumes by 1.5% on average. Its competing phases and elements may have used any of our builds. Put on one zero, their energies agreed within 0.13 meV per atom in nine of ten, but about one magnetic run in fifty ended in another state."}, "notes": ["A learned potential took the relaxation's first steps, and DFT finished it. No distortion of lower symmetry was looked for, except any that an order of spins or orbitals brings, so the crystal may be unstable against one.", "The hull is built from a list of measured and predicted phases of these elements, in the same method. Most of those were relaxed by a learned potential and then loosely by DFT, which in a few left the potential's cell as it was.", "In our tests the cohesive energies of 22 transition metals missed by 0.4 eV per atom on average, and a compound carries its elements' errors in proportion.", "The states at the Fermi level are averaged over about 0.1 eV.", "A label such as Ag1 counts that element's sites, in the structure's order.", "The formation energy is relative to hcp Mg, fcc Ag and hcp Zn.", "Our list of phases has no other structure of this formula, so none was compared."], "structure": {"cell": {"a": 4.213, "b": 7.111, "c": 12.585}, "sites": [["Mg", "2a", 0, 0, 0], ["Ag", "2d", 0.5, 0, 0.5], ["Ag", "4i", 0, 0, 0.3286], ["Ag", "4j", 0.5, 0, 0.1595], ["Zn", "4h", 0, 0.2368, 0.5], ["Zn", "8l", 0, 0.2575, 0.1695]], "relaxed_in": "r²SCAN", "before_relaxation": {"source": "a calculated one from the Alexandria database", "space_group": "Immm", "cell": {"a": 4.157, "b": 7.642, "c": 12.368}, "sites": [["Mg", "2a", 0, 0, 0], ["Ag", "2d", 0.5, 0, 0.5], ["Ag", "4i", 0, 0, 0.3286], ["Ag", "4j", 0.5, 0, 0.1595], ["Zn", "4h", 0, 0.2392, 0.5], ["Zn", "8l", 0, 0.2564, 0.1687]]}}, "values": {"formation_energy_eV_per_atom": -0.04, "energy_above_hull_meV_per_atom": 42, "cohesive_energy_eV_per_atom": 2.11, "band_gap_eV": 0.0, "states_at_fermi_level_per_eV_per_atom": 0.24, "unenhanced_sommerfeld_coefficient_mJ_per_K2_per_mol_of_atoms": 0.56, "density_g_per_cm3": 8.42, "volume_Å3_per_atom": 15.71, "magnetic_order": "none", "dimensions_of_bonding": 3, "is_polar": false, "nearest_neighbours_Å": {"Ag–Zn": 2.7, "Mg–Zn": 2.81}, "neighbours": {"Mg": "8 Zn (4 at 2.81 and 4 at 2.82 Å) and 4 Ag at 2.91 Å [cuboctahedron]", "Ag1": "8 Zn (4 at 2.70 and 4 at 2.74 Å) and 4 Ag at 3.01 Å [cuboctahedron]", "Ag2": "8 Zn (2 at 2.71, 4 at 2.72 and 2 at 2.74 Å) and 4 Ag (2 at 3.00 and 2 at 3.01 Å) [cuboctahedron]", "Ag3": "8 Zn (2 at 2.74, 2 at 2.76 and 4 at 2.79 Å), 2 Mg at 2.91 Å and 2 Ag at 3.00 Å [cuboctahedron]", "Zn1": "6 Ag (2 at 2.70 and 4 at 2.74 Å), 2 Mg at 2.82 Å and 4 Zn at 3.00 Å", "Zn2": "7 Ag at 2.71 to 2.79 Å, 1 Mg at 2.81 Å and 4 Zn (2 at 2.92 and 2 at 3.00 Å) [cuboctahedron]"}, "lowest_mixture_of_other_formulas": [{"formula": "Ag6Zn7", "space_group": "R-3m", "share_of_atoms": 0.75, "formation_energy_eV_per_atom": -0.052, "structure_is_from": "Alexandria"}, {"formula": "MgAgZn", "space_group": "Imma", "share_of_atoms": 0.173, "formation_energy_eV_per_atom": -0.17, "structure_is_by_analogy": true}, {"formula": "Mg2AgZn3", "space_group": "R-3m", "share_of_atoms": 0.077, "formation_energy_eV_per_atom": -0.176, "structure_is_from": "Alexandria"}], "energy_above_that_mixture_meV_per_atom": 42}, "notes_on_the_results": {"notes": ["No lower state came from starting with parallel spins."]}, "run_times": {"relaxation_and_ground_state": ["The learned potential PET-MAD, first guess at the structure, which DFT may not use (12 atoms): 10 s on 4 vCPUs (AMD EPYC).", "r²SCAN single point, 4 runs (12 atoms): from 19 s (192 k-points, light settings) to 34 s (192 k-points, spin-polarised, light settings) on 4 vCPUs (Intel Xeon), summing to 98 s.", "r²SCAN single point (12 atoms, 480 k-points): 10 s on 16 vCPUs (AMD EPYC).", "r²SCAN relaxation, 2 runs (12 atoms): 9 s (243 k-points, 4 steps) and 17 s (480 k-points, 5 steps) on 16 vCPUs (AMD EPYC).", "r²SCAN single point with band energies (12 atoms, 240 k-points, bands at 193 k-points): 24 s on 16 vCPUs (Intel Xeon).", "Together these used 23 vCPU-minutes."]}}